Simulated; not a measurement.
{"formula": "Ca3Al2Si2", "space_group": "Immm", "property": "Bader charges", "method": {"name": "r²SCAN, with Bader's analysis of the density", "program": "our DFT code", "known_error": "In our tests on over 100 crystals, our DFT code's and VASP's mean charges of an element differed by 0.01 e in the median, and by about 0.3 e at most, in perchlorates, where our DFT code's match a calculation with all the electrons."}, "notes": ["A Bader charge is not an oxidation state: in a salt it's usually smaller, and in an alloy it also counts how the atoms share the space.", "Our own script averages the atoms' charges, and gives any maximum of the density on a bond between two like atoms of a non-metal or metalloid to those atoms.", "Electrons between the atoms, as in an electride, count as an atom's unless the density has a maximum there."], "caution": "Some of these results are doubtful; see the notes after them.", "structure": {"cell": {"a": 4.084, "b": 4.547, "c": 18.458}, "sites": [["Ca", "2a", 0, 0, 0], ["Ca", "4j", 0.5, 0, 0.1863], ["Al", "4i", 0, 0, 0.4315], ["Si", "4j", 0.5, 0, 0.3562]], "relaxed_in": "r²SCAN", "starting_structure": "a measured one from the Crystallography Open Database"}, "values": {"mean_charges_e": {"Ca": 1.36, "Al": null, "Si": -2.47}, "mean_basin_volumes_Å3": {"Ca": 15.5, "Al": 17.6, "Si": 42.6}, "electrons_outside_the_atoms_per_formula_unit": null}, "ground_state": {"method": "r²SCAN", "program": "our DFT code", "energy_above_hull_meV_per_atom": 6, "magnetic_order": "none"}, "notes_on_the_results": {"notes": ["The density has maxima away from the nuclei, whose 0.64 electrons per formula unit belong to no atom.", "Some are so faint that a small change of the density could remove them. Al has +0.75 e with them and about +0.43 without, so its charge is not settled.", "The basins leave out 3% of the cell, where the density is under 0.001 electrons per bohr³ or belongs to no atom."]}, "run_times": {"this_property": ["Our DFT code, r²SCAN single point with Bader charges (7 atoms, 512 k-points): 9 s on 4 vCPUs (AMD EPYC)."]}}